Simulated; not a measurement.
{"title": "Diffusion of La through RhAl, by Al vacancies", "series": ["Guests in RhAl, on the Al site", "La in intermetallic compounds, on a host atom's site"], "method": "Plane-wave PAW DFT in our DFT code, in a neutral periodic cell of the ideal crystal, of fixed size, at 0 K, with no zero-point energy or spin–orbit coupling. The learned potential PET-OMat-S 1.0 proposed starting structures, and gives none of the values. r²SCAN relaxed them with quicker settings: a 2×2×2 k-mesh, a smearing of 0.2 eV, coarser grids, larger cores for a host's late metals, and plane waves that fade out around 390 eV. r²SCAN's energies are single points at those structures, on a 8×8×8 mesh (interpolated from a coarser one) with that cutoff at 450 eV and a search for lower electronic and magnetic states, and are extrapolated from a smearing of 0.1 eV to none. PBEsol, RPBE and optB86b-vdW gave single points on the coarse mesh, with spin only where r²SCAN has moments and with those structures stretched to each one's own lattice, and take r²SCAN's correction for the mesh.", "search": "The potential found 8 forms and tried 43 paths between them. r²SCAN then made 11 relaxations, screened the saddles that could matter by single points, and made 4 climbing-image elastic bands, from bent starts. No saddle's vibrations were calculated. The search allows one vacancy, within 5.4 Å of the guest, and at most one host atom on a wrong site, so it leaves out clusters of vacancies. This is diffusion through the perfect lattice, while in a real film grain boundaries are often much faster.", "definitions": "The migration barrier is the highest saddle of the lowest path found on which the guest can travel without end, over the defect's lowest form. The pair has to travel as a whole, so the vacancy must also get round the guest, or leave it and come back. A binding energy is positive where the two attract. The activation energies are the highest saddle over the lone guest on its site, with and without the cost of making the vacancy, and hold at low temperature while few guests are paired. But where a vacancy costs less than the binding energy, most guests on these sites are paired in equilibrium, so the one with equilibrium vacancies counts from the pair, and equals the migration barrier. Clusters aren't allowed for. A guest that prefers another sort of site has to pay that difference too. A removed host atom goes to a reservoir at either of two limits. Each is where the host meets that pure element (face-centred cubic Rh; face-centred cubic Al) or, if that comes first, where the other element's vacancies cost nothing. Each method has its own limits, which are named as in r²SCAN. These are outer bounds, which ignore antisites, the host's other compounds and any that the guest would form. A relaxation volume is by how much the defect would swell a free crystal, and directions are on the conventional cell's three axes.", "known_errors": "Against measurements, the main method's activation energies with equilibrium vacancies, taken at a pure element's chemical potential or midway between the two and not at these records' narrower limits, were 51% off on average (2.25 eV, and at worst 101% too high, for Mo in MoSi₂) for 10 cases in TiC, ZrC, NbC, NiAl, MoSi₂, TiSi₂, CoSi₂ and TiN, and 9 were too high. That misses our mark for the values. The other functionals erred alike. The cell's size and the search's limits explain a part. The rest, which wasn't tested, is probably that real samples are off stoichiometry, and diffuse by clusters of defects or along boundaries. So diffusion in a real film may be many decades faster. The barrier wasn't checked apart from the other terms. In tests, a final mesh 1.6 times as dense moved 9 barriers by 0.01 eV on average (0.4% of their size, and 0.03 eV at most), and 21 vacancies' formation energies by 0.03 eV on average (1.4% of their size, and 0.13 eV at most). Cells of twice the size moved 14 barriers by 0.09 eV on average (3.0% of their size, and 0.39 eV at most), and 12 vacancies' formation energies by 0.07 eV on average (2.3% of their size, and 0.29 eV at most). VASP in our DFT code's place moved 7 barriers by 0.01 eV on average (0.3% of their size, and 0.02 eV at most), and 4 vacancies' formation energies by 0.01 eV on average (0.3% of their size, and 0.02 eV at most). The search can miss a lower path or form. Of 53 routes that a test searched again, twice as hard and with other potentials, 4 ended with a saddle or a resting form over 0.1 eV lower, and 2 with one that much higher, by up to 23% of the barrier. Binding energies are less sure in proportion. The denser mesh moved 7 of them by 0.03 eV on average (9% of their size, and 0.06 eV at most), and the larger cells moved 10 by 0.04 eV (10%, and 0.14 eV at most).", "doubts": ["Some of these results are doubtful; see the notes after them."], "host": {"name": "RhAl", "structure": "CsCl type", "space_group": "Pm-3m (221)", "r²SCAN lattice constants, Å": [2.979, 2.979, 2.979], "r²SCAN bulk modulus, GPa": 213, "supercell": "108 sites, at least 12.64 Å from their images", "formation energy, eV per atom": {"r²SCAN": -1.16, "PBEsol": -1.09, "RPBE": -1.06, "optB86b-vdW": -1.07}, "r²SCAN mean Bader charges, e": {"Rh": -2.15, "Al": 2.15}, "r²SCAN chemical potentials, in eV from the pure elements'": {"Rh-rich (where Al vacancies cost nothing)": {"Rh": -0.2, "Al": -2.13}, "Al-rich (where Rh vacancies cost nothing)": {"Rh": -1.98, "Al": -0.34}}}, "values": {"migration barrier, eV": {"r²SCAN": 2.21, "PBEsol": 2.09, "RPBE": 1.92, "optB86b-vdW": 1.95}, "vacancy's formation energy, eV": {"against pure Al": {"r²SCAN": 2.13, "PBEsol": 2.22, "RPBE": 1.89, "optB86b-vdW": 2.02}, "Rh-rich (where Al vacancies cost nothing)": {"r²SCAN": 0.0, "PBEsol": 0.05, "RPBE": 0.0, "optB86b-vdW": 0.0}, "Al-rich (where Rh vacancies cost nothing)": {"r²SCAN": 1.78, "PBEsol": 1.98, "RPBE": 1.59, "optB86b-vdW": 1.73}}, "activation energy with equilibrium vacancies, eV": {"Rh-rich (where Al vacancies cost nothing)": {"r²SCAN": 2.21, "PBEsol": 2.09, "RPBE": 1.92, "optB86b-vdW": 1.95}, "Al-rich (where Rh vacancies cost nothing)": {"r²SCAN": 3.45, "PBEsol": 3.63, "RPBE": 3.08, "optB86b-vdW": 3.25}}, "binding energy of the lowest pair, eV": {"r²SCAN": 0.55, "PBEsol": 0.44, "RPBE": 0.43, "optB86b-vdW": 0.44}, "activation energy at a fixed concentration of vacancies, eV": {"r²SCAN": 1.66, "PBEsol": 1.65, "RPBE": 1.49, "optB86b-vdW": 1.52}, "r²SCAN binding energy of a pair 5.16 Å apart, partly with the quicker settings, eV": 0.05, "the path's highest hop that moves the guest": {"in which": "the guest moves 2.21 Å", "its top over the lowest pair, eV": {"r²SCAN": 0.18, "PBEsol": 0.25, "RPBE": 0.2, "optB86b-vdW": 0.22}}, "directions": "That barrier is for travel in all three dimensions.", "agreement": "r²SCAN, PBEsol, RPBE and optB86b-vdW put the migration barrier from 1.92 to 2.21 eV, a spread of 13% of r²SCAN's value."}, "rates": {"about": "Each is log₁₀ of a rate in s⁻¹, as ν exp(−E/kT) with that functional's energy. ν is 6.8 THz, the frequency in a sine-shaped well of the limiting hop's r²SCAN height, length and mass. That leaves out the entropy and the number of equivalent hops, which can add two or more decades, and an error of 0.1 eV is 0.75 decades at 400 °C.", "one pair's passages over the highest saddle": {"100 °C": {"r²SCAN": -17.1, "PBEsol": -15.4, "RPBE": -13.2, "optB86b-vdW": -13.5}, "400 °C": {"r²SCAN": -3.7, "PBEsol": -2.8, "RPBE": -1.6, "optB86b-vdW": -1.8}, "800 °C": {"r²SCAN": 2.4, "PBEsol": 3.0, "RPBE": 3.8, "optB86b-vdW": 3.7}}}, "the lowest form, in r²SCAN": {"form": "The guest is on a site of Al, 0.38 Å from its centre. Empty site: Al (2.6 Å from the guest).", "guest's nearest atoms' distances, Å": {"Rh": [2.63, 2.63, 2.63, 2.63, 2.89, 2.89, 2.89, 2.89], "Al": [3.09, 3.09, 3.09, 3.09, 3.33]}, "guest's Bader charge, e": 1.21, "guest's Bader volume, Å³": 16.8, "guest's moment, μB": 0.0, "relaxation volume, Å³": 13.6, "atoms around the guest (x y z from it, Å)": "Rh 1.66 -1.16 1.67; Rh 1.66 -1.16 -1.67; Rh -1.66 -1.16 1.67; Rh -1.66 -1.16 -1.67; Rh -1.54 1.89 1.55; Rh -1.54 1.89 -1.55; Rh 1.54 1.89 1.55; Rh 1.54 1.89 -1.55; Al -3.07 0.38 0.00; Al 3.07 0.38 0.00; Al 0.00 0.38 3.07; Al 0.00 0.38 -3.07; Al 0.00 3.33 0.00"}, "the highest saddle, in r²SCAN": {"on a hop in which": "an atom of Al moves 2.89 Å", "that atom's nearest atoms' distances, Å": {"Rh": [2.3, 2.3, 2.33, 2.33]}, "guest's nearest atoms' distances, Å": {"Rh": [2.67, 2.67, 2.72, 2.73, 2.78, 2.78, 2.78, 2.78], "Al": [3.06, 3.08, 3.1, 3.1, 3.14, 3.16]}, "guest's Bader charge, e": 1.17, "guest's Bader volume, Å³": 16.2, "guest's moment, μB": 0.0, "relaxation volume, Å³": 19.6, "atoms around the guest (x y z from it, Å)": "Rh 1.41 1.62 -1.59; Rh 1.41 -1.62 -1.59; Rh 1.32 1.77 1.60; Rh 1.32 -1.77 1.60; Rh -1.69 1.56 -1.56; Rh -1.69 -1.56 -1.56; Rh -1.69 1.56 1.57; Rh -1.69 -1.56 1.57; Al -0.13 0.00 -3.06; Al -0.08 0.00 3.08; Al -0.15 3.10 -0.01; Al -0.15 -3.10 -0.01; Al 2.82 0.00 1.38; Al -3.16 0.00 0.01"}, "path": {"about": "Energies here are r²SCAN's with the quicker settings, over form A, which is the lowest with the final ones. These hops can be repeated without end, and each round advances the guest by 2.11 Å along [0 1 1] on average.", "forms": {"A": {"energy, eV": 0.0, "form": "The guest is on a site of Al, 0.38 Å from its centre. Empty site: Al (2.6 Å from the guest)."}, "B": {"energy, eV": 0.57, "form": "The guest is on a site of Al, 0.03 Å from its centre. Empty site: Al (4.2 Å from the guest)."}}, "hops": [{"from": "A", "to": "B", "in which": "an atom of Al moves 2.89 Å", "top, eV": 2.19}, {"from": "B", "to": "A", "in which": "an atom of Al moves 2.89 Å", "top, eV": 2.19}, {"from": "A", "to": "A", "in which": "the guest moves 2.21 Å", "top, eV": 0.17}]}, "notes_on_the_results": {"doubts": ["A host atom's hop limits the path, and atoms can take wrong sites well under its top. Cycles with two host atoms on wrong sites weren't tried, so the barrier is an upper bound."]}, "run_times": ["r²SCAN relaxation of the perfect supercell, in our DFT code (108 atoms): 87 s on 16 vCPUs (AMD EPYC).", "r²SCAN single points at the full cutoff, on the fine mesh with a search for lower electronic states, and on the coarse mesh, in our DFT code, 6 runs (107 to 108 atoms): 43 to 59 s each on one H100.", "single points in PBEsol, RPBE, optB86b-vdW, in our DFT code, 4 runs (107 to 108 atoms): 9 to 18 s each on one H100.", "relaxations of a reference crystal or molecule in each functional, in our DFT code, 8 runs (1 to 4 atoms): 5 to 47 s each on 8 vCPUs (AMD EPYC).", "a search for forms and paths with the learned potential PET-OMat-S 1.0, which only proposes structures (107 atoms): 393 s on 8 vCPUs (AMD EPYC).", "a stretch of the search for the lowest path, which is many r²SCAN relaxations and elastic bands, in our DFT code (107 atoms): 73 s on one H100.", "a search for single sites' forms with the learned potential PET-OMat-S 1.0, which only proposes structures, 2 runs (107 to 108 atoms): 44 to 154 s each on 4 vCPUs (AMD EPYC, Intel Xeon).", "r²SCAN relaxations of one site, in our DFT code, 2 runs (107 to 108 atoms): 53 to 57 s each on 8 vCPUs (AMD EPYC, AMD EPYC 9755)."]}